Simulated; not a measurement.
{"formula": "Ba2AgZn2", "space_group": "Amm2", "property": "plasma frequency and Fermi velocity", "method": {"name": "r²SCAN", "program": "The DFT code and BoltzTraP2 26.3.1", "known_error": "In our tests on 28 metals, its plasma frequencies missed the measured ones by 13% in the median and were mostly too high, most of all in the magnets Fe and FeSn, at 1.7 and 2.6 times the measured."}, "notes": ["BoltzTraP2 interpolated the bands from 600 irreducible k-points. The sums over the Fermi surface are at 300 K, without spin–orbit coupling. The plasma frequency is Drude's, unscreened. All electrons are taken to have one mean free path λ, which isn't calculated. Correlations that make electrons heavier are left out."], "structure": {"cell": {"a": 4.324, "b": 4.478, "c": 16.026}, "sites": [["Ba", "2a", 0, 0, 0], ["Ba", "2a", 0, 0, 0.237], ["Ag", "2b", 0.5, 0, 0.413], ["Zn", "2b", 0.5, 0, 0.6175], ["Zn", "2b", 0.5, 0, 0.8256]], "relaxed_in": "r²SCAN", "starting_structure": "a calculated one from the Alexandria database"}, "values": {"plasma_frequency_eV": 3.86, "rms_fermi_velocity_1e5_m_per_s": 5.36, "resistivity_times_mean_free_path_1e-16_ohm_m2": 18.4, "lowest_plasma_frequency_eV": 3.48, "highest_plasma_frequency_eV": 4.2, "resistivity_times_mean_free_path_along_best_axis_1e-16_ohm_m2": 16.1, "resistivity_times_mean_free_path_along_worst_axis_1e-16_ohm_m2": 22.3}, "ground_state": {"method": "r²SCAN", "program": "dft", "energy_above_hull_meV_per_atom": 66, "magnetic_order": "none"}, "notes_on_the_results": {"notes": ["The plasma frequency is 4.20 eV along b, 3.87 along a and 3.48 along c, with a root mean square of 3.86. On their own k-mesh, these sums have 0.62 states per eV and atom at the Fermi level.", "The resistivity times λ is 16.1 × 10⁻¹⁶ Ω m² along b, 17.9 along a and 22.3 along c, with a harmonic mean of 18.4.", "The remaining notes are on the crystal's structure and ground state.", "Another structure of this formula, one from Alexandria in space group C2/m, lies 31 meV per atom below the crystal."]}, "run_times": {"this_property": ["r²SCAN single point with band energies, 2 runs (5 atoms, 270 k-points): 26 s (bands at 102 k-points) and 55 s (bands at 240 k-points) on 4 vCPUs (Intel Xeon).", "r²SCAN single point with band energies, 3 runs (5 atoms, 270 k-points): from 7 s to 16 s (both of those: bands at 320 k-points) on 16 vCPUs, summing to 30 s.", "BoltzTraP2, band interpolation and Boltzmann transport, 3 runs (5 atoms, 4 bands): from 4 s (102 irreducible k-points) to 4 s (600 irreducible k-points) on 4 vCPUs (AMD EPYC), summing to 12 s.", "Together these used 14 vCPU-minutes."]}}